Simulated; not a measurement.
{"formula": "MgBeTe2", "space_group": "I-42d", "property": "refractive index and optical absorption", "method": {"name": "r²SCAN+rVV10 by independent particles, moved to HSE06's gap, without excitons, local fields, phonons or spin–orbit coupling", "program": "dft", "known_error": "In our tests on 54 crystals with direct gaps over 1.2 eV, it missed the refractive index measured below the gap by 3% on average, while Abbe numbers were about a quarter too high, and absorption near the edge was often only half the measured."}, "notes": ["If p, d or f levels of Te form a band edge, spin–orbit coupling mixes them, which can brighten a weak or forbidden transition, though not one that parity forbids.", "The onsets share the error of HSE06's gap. In our tests on 150 semiconductors to which it gave 1 to 4 eV, HSE06 missed the measured gap by 0.3 eV on average, and was up to about 1 eV too narrow in ionic ones.", "The remaining notes are on the crystal's structure and ground state.", "The gap in r²SCAN+rVV10 is typically 20 to 30% too narrow, by our tests.", "With spin–orbit coupling a gap in r²SCAN+rVV10 is usually too narrow, so it needn't be nearer the real one than the gap without."], "caution": "Some of these results are doubtful; see the notes after them.", "values": {"refractive_index_at_long_wavelengths": 2.45, "electronic_permittivity": 5.99, "refractive_index_at_589_nm": 2.59, "refractive_index_at_589_nm_by_polarisation": {"across c": 2.6, "along c": 2.58}, "birefringence_at_long_wavelengths": 0.019, "birefringence_at_589_nm": 0.022, "abbe_number": 14, "onset_of_direct_absorption_at_1_per_μm_eV": 3.89, "onset_above_band_gap_eV": 1.04, "onset_of_direct_absorption_at_10_per_μm_eV": 4.24, "direct_absorption_at_589_nm_per_μm": 0, "efficiency_of_an_ideal_solar_cell_0.5_μm_thick_by_direct_absorption_percent": 0.1}, "structure": {"cell": {"a": 6.128, "c": 11.688}, "sites": [["Mg", "4a", 0, 0, 0], ["Be", "4b", 0, 0, 0.5], ["Te", "8d", 0.2941, 0.25, 0.125]], "relaxed_in": "r²SCAN+rVV10", "starting_structure": "a calculated one, made by putting other elements into a structure from the Materials Project or the Crystallography Open Database and relaxing it with the learned potential PET-OMat"}, "ground_state": {"method": "r²SCAN+rVV10", "program": "dft", "energy_above_hull_meV_per_atom": 38, "magnetic_order": "none"}, "notes_on_the_results": {"notes": ["Every transition is moved up by 0.39 eV, which makes the least direct gap 2.86 eV, as in HSE06. That is also its band gap.", "The transition across r²SCAN+rVV10's least direct gap, at Γ, is forbidden or nearly so: its Kane energy 2|p|²/m is under 0.01 eV. The first transition at that point whose mean Kane energy is 1 eV or more lies 1.01 eV higher.", "Direct absorption that is under 1 per μm, but can still matter in a thick piece, begins at the least direct gap of 2.86 eV.", "The polarisations' onsets lie close together: their spread, from where one reaches 1 per μm to where all do, is 0.04 eV.", "Up to 10 eV, the mean ε₂, smoothed, has a peak of 19 at 5.5 eV.", "Sunlight (AM1.5G) offers 2.7 mA/cm² above the band gap of 2.86 eV, of which a film 500 nm thick on a mirror, with no reflection at its front, absorbs 0.0. With only the radiative loss of a perfect absorber with that gap, a film's efficiency would be 0.1%.", "Spin–orbit coupling, which is left out, narrows the least direct gap by 0.28 eV, and may move the onsets by as much. The Abbe number would be lower, with the edge so near to blue light."]}, "run_times": {"this_property": ["HSE06 single point with band energies (8 atoms, 75 k-points, bands at 2 k-points): 24 s on 16 vCPUs (AMD EPYC).", "r²SCAN+rVV10 single point with independent-particle optics, 2 runs (8 atoms, 75 k-points): 19 s (1 k-point for the optics, 16 empty bands) and 55 s (40 empty bands) on 4 vCPUs (AMD EPYC).", "Together these used 11 vCPU-minutes."]}}